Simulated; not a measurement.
{"property": "capture of carriers at a defect's level", "host": "β-Ga₂O₃", "formula": "Ga2O3", "space_group": "C2/m", "defect": "In on a site of Ga next to an interstitial O", "symbol": "In_Ga–O_i", "level": "(+1/0)", "lies_on": "site 2 of Ga's 2 kinds (6 O at a mean 2.00 Å in the crystal)", "method": "Every value is calculated by DFT, and not measured, in our plane-wave PAW DFT code. Each is under its method's name: the screened hybrid HSE06; DD-r²SCAN, which is r²SCAN with a share of 1/ε∞ = 0.265 of unscreened exact exchange; the middle-range hybrid HISS; or plain r²SCAN, whose gap is too narrow. The cell has 170 sites, on r²SCAN's lattice, with one mean-value k-point and smooth cutoffs centred on 510 eV (HSE06 and HISS) and 540 eV (DD-r²SCAN and r²SCAN). Each charge's start came from a search of many sites, shapes and spins in r²SCAN and HSE06, on an earlier build. HSE06 relaxed those starts. To find two states that a downhill path joins, one charge's structure is then given the other charge and relaxed. Each method relaxed both states at those spins, and followed each along the line through the minima, with closed shells kept unpolarised. Lower electronic states were searched for at both minima's structures, and not at the other points. The points take a looser SCF tolerance than the default, which moved a test's energy by under 0.2 meV. Where the carrier leaves its orbital on the defect, the difference of the two curves is extended as a straight line. Levels have Kumagai and Oba's correction (Phys. Rev. B 89, 195205), and count from that method's own band edges. The ions beyond the cell are added, as a second vibration that a point charge displaces, to the relaxation energies, Huang–Rhys factors, light, barriers and cross-sections. Cross-sections follow Alkauskas, Yan and Van de Walle (Phys. Rev. B 90, 075202), on each method's anharmonic curves. All take HSE06's electron–phonon coupling with the bands within 26 meV of the edge, uncorrected for the cell's charge, and a point charge's Sommerfeld factor at HSE06's harmonic mean mass. That analysis is by our own code. There is no spin–orbit coupling, dispersion term, vibrational entropy or narrowing of the gap by vibrations.", "lab_check": {"result": "This kind missed most of the marks that were set before it was compared with measurements. Only its levels passed. The figures are HSE06's, mostly for Si, Ge and GaN, and no gate oxide or silicon nitride was checked.", "levels": "Passed in HSE06 and DD-r²SCAN, and missed in the other two. 55 of 57 were found, and missed by 0.13 eV on average (10% of the gap), and by up to 0.67. DD-r²SCAN's missed by 0.13, HISS's by 0.18 and r²SCAN's by 0.28. Differences within a host missed by 0.14 eV, which is 90% of their mean size, though those over 0.2 eV had the right sign in 93% of pairs. The only three in oxides (Ga₂O₃ and ZnO) were all about 0.4 eV too shallow (34 to 71% of their depth). HSE06's gaps of GaN and AlN are 8% too narrow, and the other hybrids' 5 to 16% too wide. Oxides' gaps may be further off.", "relaxation_energies": "Missed. 20 were too large by 0.17 eV on average (53% of the measured mean), as an offset and not a factor, and the other hybrids' were larger still. In GaN about 0.07 eV of that comes from how the measured ones are defined. Changes within a host were good to 28%, and those over 0.1 eV had the right sign in 96% of pairs. Ten phonon energies were 37% too low, largely as they leave out the ions beyond the cell.", "light": "Missed. All 16 energies were too low, by 0.45 eV on average (17%; DD-r²SCAN's missed by 12% and HISS's by 11%) and by up to 1.3 in ZnO, though changes over 0.2 eV within a host all had the right sign. Ten widths in GaN were within 11% on average, but their order was unreliable.", "cross_sections": "Missed badly. 30 of 44 got a value. The 16 that release under three times their relaxation energy were off by a median factor of 10, and by up to 10⁵. The other 14 were off by a median factor of about 6,000, and by up to 10¹⁰ or more, nearly all too low, as were all 7 at attractive centres.", "barriers": "Missed. The cross-sections' own had a value for only 11, which missed by 0.02 eV on average, or as much as their size. Of the 16 classical barriers on the curves, 8 were under 0.1 eV, and the rest were 0.12 to 2.3 eV. So a high barrier or a small cross-section here doesn't show that the real capture is slow."}, "known_error": "A random sample, of 69 levels of 25 defects, was repeated in HSE06 in a cell about twice as large, at one k-point. In gaps over 2 eV the levels moved by 0.3% of the gap on average, the relaxation energies by 1.5% of their mean and the barriers by 5% of theirs. In narrower gaps those were 1.3%, 7% and 27%, the last mostly in a few cases. Cross-sections typically moved under twofold, but at worst by over 10⁵ (in Ge). By the later, fuller set of those repeats, about one in nine distances between the minima, and one in seven Huang–Rhys factors, moved by 10% or more. Searching 26 crossings in all coordinates changed their barriers by about 20% of their mean, and lowered 5 by over 0.1 eV. In a small cell, VASP's HSE06 repeated 172 sums of the two relaxation energies to 0.3% of their mean in the wider gaps, and to 0.5% in the narrower. In one more it ended in another electronic state, and was 55% higher. A barrier that rests on an extended curve is rough. Searching 61 defects again, with three times the random moves, found a lower state at 7 of their 183 stable charges (4%).", "definitions": "Q is the mass-weighted distance along the straight line from the higher charge's minimum (x = 0) to the lower's (x = 1). A charge's relaxation energy is its energy at the other's structure above its own minimum. Its phonon energy is from the cell's curvature along Q about that minimum, and its Huang–Rhys factor counts the phonons in its relaxation. A barrier on the curves is the least classical energy at which the two states meet, with the carrier at its band's edge. Tunnelling or a crossing off the line can make a real activation energy far lower, and a repulsive centre's field adds to it. Marcus's is (released − λ)²/4λ, for the mean relaxation energy λ, where the two are within twofold. A capture is inverted if it releases more than the final charge's relaxation energy. Light's energies are vertical ones, between the level and that band's edge. They're given where they lie in the gap and both charges keep the carrier on the defect, and don't show that it glows. A width is at half height, for a Gaussian. It takes one vibration along the line for all those in the cell, and so is narrower than they would give wherever soft and stiff ones both take part. A cross-section is for direct capture by many phonons alone, into one final structure, and is the coefficient over √(3kT/m), with the density-of-states mass. It leaves out capture through excited or hydrogen-like states, other vibrations, Auger capture and light, so a real one can be far larger. The carrier is taken to be in its band, though many oxides trap holes by themselves. A host's atom between the sites, with an empty site beside it, has sometimes just swung aside by about 1 Å, with its bonds whole. A small v is a vacancy.", "notes_with_values_in_HSE06_unless_they_name_another_method": ["In this host HSE06 traps a hole with no defect, about 0.24 eV from its band's edge. So a defect binds one only by as much as its level is deeper than that.", "Some of these results are doubtful; see the notes after them."], "band_gap_eV": {"HSE06": 4.21, "DD-r²SCAN": 5.54, "HISS": 5.39, "r²SCAN": 3.02}, "level_above_valence_band_eV": {"HSE06": 1.23, "DD-r²SCAN": 1.87, "HISS": 1.79, "r²SCAN": 0.37}, "distance_between_the_minima_u½Å": {"HSE06": 4.05, "DD-r²SCAN": 3.96, "HISS": 4.0, "r²SCAN": 3.94}, "longest_move_of_an_atom_Å": {"HSE06": 0.59, "DD-r²SCAN": 0.56, "HISS": 0.53, "r²SCAN": 0.63}, "part_of_each_relaxation_energy_from_ions_beyond_the_cell_eV": 0.3, "states": [{"charge": 1, "net_spin_μB": 1, "structure_in_HSE06": "One In lies on a 6-fold site of Ga, with 6 O at 2.04 to 2.34 Å. One O lies between the sites, with 1 O at 1.33 Å. Those two atoms are 2.78 Å apart.", "relaxation_is_a_rough_one_from_an_extended_curve_in": "HSE06 and r²SCAN", "relaxation_energy_eV": {"HSE06": 1.61, "DD-r²SCAN": 1.7, "HISS": 1.8, "r²SCAN": 1.31}, "phonon_energy_meV": {"HSE06": 26, "DD-r²SCAN": 27, "HISS": 27, "r²SCAN": 25}, "Huang_Rhys_factor": {"HSE06": 53.0, "DD-r²SCAN": 56.0, "HISS": 60.0, "r²SCAN": 44.0}}, {"charge": 0, "net_spin_μB": 0, "structure_in_HSE06": "One In lies on a 6-fold site of Ga, with 7 O at 2.07 to 2.28 Å. One O lies 0.95 Å from a 3-fold site of O, with 1 O at 1.49 Å, 1 Ga at 1.98 Å and 1 In at 2.28 Å. Those two atoms are 2.28 Å apart.", "relaxation_energy_eV": {"HSE06": 1.98, "DD-r²SCAN": 2.11, "HISS": 2.13, "r²SCAN": 1.82}, "phonon_energy_meV": {"HSE06": 41, "DD-r²SCAN": 42, "HISS": 43, "r²SCAN": 39}, "Huang_Rhys_factor": {"HSE06": 45.0, "DD-r²SCAN": 47.0, "HISS": 46.0, "r²SCAN": 43.0}}], "electron_capture": {"reaction": "In_Ga–O_i(+1) + e⁻ → In_Ga–O_i(0)", "centre": "attractive", "energy_released_eV": {"HSE06": 2.97, "DD-r²SCAN": 3.67, "HISS": 3.6, "r²SCAN": 2.65}, "Marcus's_barrier_eV": {"HSE06": 0.19, "DD-r²SCAN": 0.41, "HISS": 0.34, "r²SCAN": 0.19}, "emitted_light_eV": {"HSE06": 0.99, "DD-r²SCAN": 1.56, "HISS": 1.47, "r²SCAN": 0.83}, "its_width_at_0_K_eV": {"HSE06": 0.49, "DD-r²SCAN": 0.53, "HISS": 0.52, "r²SCAN": 0.48}, "absorbed_light_that_frees_the_carrier_eV": {"DD-r²SCAN": 5.37}, "doubts_on_the_cross_section": "An attractive centre often captures much faster through its hydrogen-like states.", "direct_multiphonon_cross_section_at_300_K_cm²": {"HSE06": 3e-18, "DD-r²SCAN": 2e-21, "HISS": 7.1e-21, "r²SCAN": 1.6e-17}, "its_range_among_the_hybrids_in_decades": 3.2, "in_HSE06": {"coupling_eV_per_u½Å": 0.028, "coupling_taken_at": "In_Ga–O_i(+1)", "Sommerfeld_factor_at_300_K": 7.7, "coefficient_at_300_K_cm³_per_s": 6.7e-11, "cross_section_cm²": {"150 K": 1.3e-18, "450 K": 7.3e-18}, "its_activation_energy_near_300_K_eV": 0.05}}, "hole_capture": {"reaction": "In_Ga–O_i(0) + h⁺ → In_Ga–O_i(+1)", "centre": "neutral", "energy_released_eV": {"HSE06": 1.23, "DD-r²SCAN": 1.87, "HISS": 1.79, "r²SCAN": 0.37}, "barrier_rests_on_an_extended_curve_in": "HSE06, DD-r²SCAN and r²SCAN", "barrier_on_the_curves_eV": {"HSE06": 0.03, "DD-r²SCAN": 0.01, "HISS": 0.0}, "Marcus's_barrier_eV": {"HSE06": 0.04, "DD-r²SCAN": 0.0, "HISS": 0.0, "r²SCAN": 0.23}, "emitted_light_eV": {"DD-r²SCAN": 0.17}, "absorbed_light_that_frees_the_carrier_eV": {"HSE06": 3.22, "DD-r²SCAN": 3.98, "HISS": 3.92, "r²SCAN": 2.19}, "direct_multiphonon_cross_section_at_300_K_cm²": {"HSE06": 1.4e-15, "DD-r²SCAN": 3.4e-15, "HISS": 3.9e-15, "r²SCAN": 1.1e-18}, "its_range_among_the_hybrids_in_decades": 0.4, "in_HSE06": {"coupling_eV_per_u½Å": 0.0078, "coupling_taken_at": "In_Ga–O_i(+1)", "Sommerfeld_factor_at_300_K": 1.0, "coefficient_at_300_K_cm³_per_s": 8.5e-09, "cross_section_cm²": {"150 K": 1.8e-15, "450 K": 1.2e-15}, "its_activation_energy_near_300_K_eV": -0.01}}, "agreement_between_methods": {"the_level_lies": {"in the gap's lower half": "HSE06, DD-r²SCAN, HISS and r²SCAN"}, "the_lower_barrier_on_the_curves_is": {"the hole's": "HSE06, DD-r²SCAN and HISS", "neither, within 0.05 eV or both too high": "r²SCAN"}, "the_electron's_capture_is": {"inverted": "HSE06, DD-r²SCAN, HISS and r²SCAN"}, "the_hole's_capture_is": {"not inverted": "HSE06, HISS and r²SCAN", "inverted": "DD-r²SCAN"}, "range_of_λ_among_the_hybrids_as_percent_of_its_mean": 9}, "atoms_in_HSE06": {"orbital_that_takes_the_carrier": "By Löwdin's projections at x = 0.4 and one k-point, which can make like atoms differ, it has 59% on O1 (mostly p), 22% on O2 (mostly p) and 8% on O8 (mostly p), and 0% on the half of the atoms that is furthest from the defect.", "bonds_and_near_distances_that_change_most_Å_from_+1_to_0": ["Ga2–O1 2.510 → 1.976", "In1–O1 2.776 → 2.284", "Ga3–O2 2.117 → 1.899", "O2–O1 1.332 → 1.492", "O2–In1 2.344 → 2.223", "Ga3–O7 2.021 → 2.088"], "columns": "atom | place at x = 0, in Å from the defect's middle | move to x = 1, in Å | moments at x = 0 and 1, in μB | Bader charges likewise", "nearest_atoms": ["In1 | -0.79 -0.80 0.82 | 0.06 0.03 -0.09 | 0.01 0.00 | 2.01 2.05", "O1 | 0.79 0.80 -0.82 | -0.41 -0.42 -0.09 | 0.60 0.00 | -0.28 -0.70", "O2 | -0.51 1.02 -0.63 | -0.33 0.09 0.17 | 0.22 0.00 | -0.62 -0.82", "O3 | -2.75 -0.70 0.28 | -0.01 -0.03 0.06 | 0.00 0.00 | -1.33 -1.33", "O4 | -0.31 -2.34 -0.50 | -0.01 -0.07 0.00 | 0.00 0.00 | -1.33 -1.33", "O5 | -0.85 -2.38 2.21 | 0.01 0.02 -0.03 | 0.00 0.00 | -1.34 -1.34", "O6 | 1.26 -0.72 1.43 | 0.02 -0.02 0.04 | 0.01 0.00 | -1.33 -1.34", "O7 | -0.87 0.91 2.13 | 0.02 -0.02 0.05 | 0.00 0.00 | -1.33 -1.34", "O8 | 2.19 2.35 -1.72 | -0.08 -0.01 -0.01 | 0.09 0.00 | -1.28 -1.33", "O9 | 2.25 -0.78 -1.71 | 0.00 0.02 -0.02 | 0.03 0.00 | -1.31 -1.32", "Ga1 | 2.53 2.32 0.10 | -0.03 -0.01 -0.03 | 0.00 0.00 | 1.99 1.98", "Ga2 | -0.98 0.82 -2.60 | 0.16 -0.03 0.18 | 0.00 0.00 | 1.98 2.02", "Ga3 | -0.78 2.49 0.87 | 0.02 0.00 -0.02 | 0.01 0.00 | 2.04 2.05"]}, "curves_in_HSE06": {"columns": "x | Q in u½Å | the cell's energy in eV above its own minimum, of In_Ga–O_i(+1) | of In_Ga–O_i(0). Brackets mark a point that the curve leaves out, as one charge's electrons are changing their state there or before it, and a dash one that wasn't obtained.", "points": ["-1.14 | -4.62 | 2.638 | (5.888)", "-0.87 | -3.53 | 1.423 | (4.246)", "-0.61 | -2.46 | 0.635 | 3.145", "-0.34 | -1.37 | 0.176 | 2.392", "0.00 | 0.00 | 0.000 | 1.684", "0.20 | 0.81 | 0.051 | 1.265", "0.40 | 1.62 | 0.196 | 0.829", "0.60 | 2.43 | 0.439 | 0.423", "0.80 | 3.24 | 0.795 | 0.119", "1.00 | 4.05 | (1.221) | 0.000", "1.22 | 4.95 | (1.529) | 0.176", "1.41 | 5.70 | – | 0.614", "1.61 | 6.51 | – | 1.400", "1.82 | 7.37 | – | 2.580"]}, "host_crystal": {"primitive_cell_Å": ["0.0000 3.0398 0.0000", "-1.3888 0.0000 5.6410", "6.1283 -1.5199 0.0022"], "supercell_matrix": [[-2, -2, -1], [-4, 1, 0], [1, -1, -2]], "nearest_image_Å": 12.6, "means_over_directions_in_r²SCAN": {"optical_permittivity": 3.78, "static_permittivity": 11.0, "mean_longitudinal_optical_phonon_meV": 80}, "masses_of_one_band_and_valley_in_HSE06": {"electron": {"density_of_states": 0.27, "harmonic_mean": 0.27}, "hole": {"density_of_states": 3.7, "harmonic_mean": 3.6}}}, "notes_on_the_results": {"notes_with_values_in_HSE06_unless_they_name_another_method": ["This In_Ga–O_i(+1) lies 0.23 eV above the lowest that was found at that charge, and so is metastable. The level between the two charges' lowest states is at 1.47 eV from the valence band's edge.", "In the search for starts this pair at +1 and 0 lay above its separated parts at every Fermi level, so there it isn't bound, and would last only while they can't move.", "In r²SCAN an atom moves by over 0.6 Å, so one straight vibration describes the change only roughly."]}, "run_times": ["HSE06 relaxation and search for lower electronic states in our DFT code, 4 runs (171 atoms): 27 to 52 s each on one H100.", "HSE06 in our DFT code: both charges' relaxations, the points of both curves, and the searches for lower electronic states (171 atoms): 208 s on one H100.", "HSE06 relaxation of the perfect supercell, and band edges in the primitive cell, in our DFT code (170 atoms): 19 s on one H200.", "HSE06 electron–phonon couplings with the band edges in our DFT code (171 atoms): 193 s on one H100.", "DD-r²SCAN in our DFT code: both charges' relaxations, the points of both curves, and the searches for lower electronic states (171 atoms): 300 s on one H100.", "DD-r²SCAN relaxation of the perfect supercell, and band edges in the primitive cell, in our DFT code (170 atoms): 17 s on one H200.", "HISS in our DFT code: both charges' relaxations, the points of both curves, and the searches for lower electronic states (171 atoms): 278 s on one H100.", "HISS relaxation of the perfect supercell, and band edges in the primitive cell, in our DFT code (170 atoms): 51 s on one H200.", "r²SCAN in our DFT code: both charges' relaxations, the points of both curves, and the searches for lower electronic states (171 atoms): 1,020 s on 32 vCPUs (Intel Xeon 6975P-C).", "r²SCAN relaxation of the perfect supercell, and band edges in the primitive cell, in our DFT code (170 atoms): 20 s on 32 vCPUs (AMD EPYC)."]}